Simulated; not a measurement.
{"formula": "TlTbTe2", "space_group": "R-3m", "property": "Bader charges", "method": {"name": "r²SCAN+rVV10, with Bader's analysis of the density", "program": "our DFT code", "known_error": "In our tests on ten compounds of lanthanides with 4f in the core, our DFT code's charge on the lanthanide was 0.03 to 0.08 e higher than VASP's, and no other element's differed by more."}, "notes": ["A Bader charge is not an oxidation state: in a salt it's usually smaller, and in an alloy it also counts how the atoms share the space.", "Our own script averages the atoms' charges, and gives any maximum of the density on a bond between two like atoms of a non-metal or metalloid to those atoms.", "The values leave out spin–orbit coupling.", "The remaining notes are on the crystal's structure and ground state.", "Tb is calculated as trivalent, with its 4f electrons held in the core, so their moment and levels are left out. Its PAW file is pslibrary's, regenerated with an added f projector that was set by agreement with VASP.", "Without spin–orbit coupling, a narrow gap in r²SCAN+rVV10 of a compound of Sb, Te, Hg or Tl can be too wide as well as too narrow.", "With spin–orbit coupling a gap in r²SCAN+rVV10 is usually too narrow, so it needn't be nearer the real one than the gap without.", "The ground state's values with spin–orbit coupling are our DFT code's without it, plus the changes that VASP finds in r²SCAN, since our DFT code can't add it with our PAW files that hold 4f electrons in the core."], "caution": "The crystal's structure or ground state is in some doubt; see the notes after the results.", "values": {"mean_charges_e": {"Tl": 0.5, "Tb": 1.76, "Te": -1.13}, "mean_basin_volumes_Å3": {"Tl": 31.8, "Tb": 18.5, "Te": 43.2}}, "structure": {"cell": {"a": 4.416, "c": 24.267}, "sites": [["Tl", "3a", 0, 0, 0], ["Tb", "3b", 0, 0, 0.5], ["Te", "6c", 0, 0, 0.2388]], "relaxed_in": "r²SCAN+rVV10", "starting_structure": "a calculated one from the Materials Project"}, "ground_state": {"method": "r²SCAN+rVV10", "program": "our DFT code", "energy_above_hull_meV_per_atom": 0, "magnetic_order_without_4f_moments": "none"}, "notes_on_the_results": {"notes": ["The remaining notes are on the crystal's structure and ground state.", "The ground state's band edges weren't searched for again with spin–orbit coupling, so its gap with that may be too wide."]}, "run_times": {"this_property": ["Our DFT code, r²SCAN+rVV10 single point with Bader charges (4 atoms, 338 k-points): 18 s on 4 vCPUs (Intel Xeon)."]}}